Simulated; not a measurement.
{"formula": "K2MoCl6", "space_group": "C2/m", "property": "magnetic ordering temperature, exchange couplings and magnons", "method": {"name": "r²SCAN+U+rVV10 (U = 2.7 eV on Mo) fit to collinear orders' energies, with a classical Monte Carlo", "program": "The DFT code and UppASD 6.0.2", "known_error": "On oxides and fluorides with a U it was mostly too low, and came within a quarter of the measured ordering temperature for 7 of 9 in our first test but only 1 of 11 in a second, where it gave 0.1 to 2 times the measured one, and it was far too high for a ferromagnetic iodide."}, "notes": ["These values belong to the calculated collinear order, which may well not be the real one, and another order would have others.", "The couplings are from the energies of collinear orders, with the relaxed crystal held. 17 runs were made, in cells of up to 36 atoms. The k-meshes have 12 to 24 points.", "The model leaves out anisotropy, which can hold a collinear order against a small gain.", "The Curie–Weiss temperature is much rougher than an ordering temperature, and can have the wrong sign where couplings compete.", "A coupling's neighbours are the number of such pairs that an atom of its first site has, on average.", "With the same couplings, quantum spins S would have mean-field and Curie–Weiss temperatures (S + 1)/S times as large as these classical ones.", "With a U the couplings and magnons may still be too strong. Classical spins order too low, which can hide that in the temperature.", "The remaining notes are on the crystal's structure and ground state.", "A real form can lie above another if it is made at high pressure or temperature. DFT can also misrank two forms, as r²SCAN puts rutile above anatase, and hcp Co above bcc.", "r²SCAN+U+rVV10 can choose the wrong magnetic order, or give one to a crystal that really has none.", "With a U, an order of the d orbitals can distort a crystal far more than it really does."], "caution": "Some of these results are doubtful; see the notes after them.", "structure": {"cell": {"a": 11.759, "b": 6.939, "c": 7.168, "beta": 126.97}, "sites": [["K", "4i", 0.2475, 0, 0.7406], ["Mo", "2a", 0, 0, 0], ["Cl", "4i", 0.2496, 0, 0.2985], ["Cl", "8j", 0.0284, 0.2428, 0.7917]], "relaxed_in": "r²SCAN+U+rVV10 (U = 2.7 eV on Mo)", "starting_structure": "a measured one from the Crystallography Open Database"}, "values": {"neel_temperature_K": null, "mean_field_temperature_K": null, "curie_weiss_temperature_K": -2.9, "model_keeps_the_order": false, "magnon_bandwidth_meV": null, "mean_spins_with_what_they_induce_μB": {"Mo": 2.0}, "chief_couplings": [{"pair": "Mo–Mo", "distance_Å": 6.83, "neighbours": 4, "spins": "half opposed", "J_meV": 0.31}, {"pair": "Mo–Mo", "distance_Å": 6.88, "neighbours": 4, "spins": "half opposed", "J_meV": 0.08}, {"pair": "Mo–Mo", "distance_Å": 6.94, "neighbours": 2, "spins": "opposed", "J_meV": -0.82}, {"pair": "Mo–Mo", "distance_Å": 7.17, "neighbours": 2, "spins": "opposed", "J_meV": -0.35}]}, "ground_state": {"method": "r²SCAN+U+rVV10", "program": "dft", "energy_above_hull_meV_per_atom": 8, "magnetic_order": "antiferromagnetic"}, "notes_on_the_results": {"notes": ["They are fitted to E = −Σ J e·e over pairs of unit vectors, so a positive J favours parallel spins. There are 7 couplings, out to 9.4 Å, which take in those of longer bonds. Of the couplings, 1 is too small to tell from none, and taken as none. The fit misses the energies by 0.01 meV per spin, where those energies span 3.1 meV per spin.", "All of one atom's couplings add up to: Mo +2.34 meV. In such a sum each counts as positive where it favours this order. In the model, parallel spins lie 1.6 meV per spin above this order, with the structure held.", "Cooled in UppASD, the model ends in a spiral or canted state, 0.03 meV per spin below this order. That gain is 2.5% of the cooled state's energy. In that state the Mo–Mo pairs at 6.83 Å that are opposed in this order have a mean cosine of +0.10, and the Mo–Mo pairs at 6.83 Å that are parallel in this order have a mean cosine of +0.17.", "In a classical Monte Carlo (UppASD) the cooled state orders at 4.5 K, against 9.2 K in mean field. Since that state isn't the collinear order that was calculated, neither of its temperatures is given as a value.", "The remaining notes are on the crystal's structure and ground state.", "The crystal's relaxation began in space group Fm-3m with 9 atoms in the primitive cell, and didn't keep that symmetry.", "The crystal lies 8 meV per atom above another structure of this formula, one from our own calculations in space group I4/m.", "The gap in r²SCAN+U+rVV10 may be too narrow, but a U on Mo or W can also open a gap in a crystal that is really a metal."]}, "run_times": {"this_property": ["r²SCAN+U+rVV10 single point, 17 runs (spin-polarised): from 9 s (18 atoms, 24 k-points) to 54 s (36 atoms, 12 k-points) on 16 vCPUs (AMD EPYC), summing to 6.8 min.", "UppASD, classical Heisenberg Monte Carlo temperature scan with the model's ground state (2 spins and 12 couplings per cell, supercells of some thousands of spins): 68 s on 16 vCPUs (Intel Xeon).", "Together these used 2.1 vCPU-hours."]}}